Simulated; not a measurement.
{"formula": "Sr6P3N", "space_group": "R-3", "property": "infrared spectrum", "method": {"name": "r²SCAN+rVV10, from the harmonic vibrations at Γ and the Born charges, with the response to a field in r²SCAN", "program": "dft", "known_error": "In our tests of r²SCAN on 200 measured infrared and Raman lines of 41 crystals, half of the frequencies were within 1.6% and nine in ten within 7%, soft ones worst, but no intensity was compared with a measurement."}, "notes": ["By symmetry, the optical modes are 9Ag + 9Eg, seen in Raman spectra alone; and 10Au + 10Eu, seen in infrared spectra alone.", "Only a few kinds of bond are examined in naming a mode's motion, so it may also stretch others.", "The lines are at their harmonic, transverse frequencies. Stability away from Γ wasn't calculated. Intensities are areas, averaged over directions and for a mole of the formula as it's written. A relative one has the largest as 100, and is null where symmetry forbids the line. Brackets give the direction of the field that is absorbed. Only the main shares of the kinetic energy are given.", "The remaining notes are on the crystal's structure and ground state.", "The gap in r²SCAN+rVV10 is typically 20 to 30% too narrow, by our tests."], "caution": "Some of these results are doubtful; see the notes after them.", "structure": {"cell": {"a": 12.554, "c": 13.721}, "sites": [["Sr", "18f", 0.0308, 0.1982, 0.4008], ["Sr", "18f", 0.0307, 0.186, 0.8943], ["P", "18f", 0.0477, 0.2708, 0.1898], ["N", "3a", 0, 0, 0], ["N", "3b", 0, 0, 0.5]], "relaxed_in": "r²SCAN+rVV10", "starting_structure": "a calculated one from the Open Quantum Materials Database"}, "values": {"infrared_active_lines": 20, "strongest_line_cm-1": 220, "its_intensity_km_per_mol": 1389, "total_intensity_km_per_mol": 5479, "highest_polar_longitudinal_frequency_cm-1": 368, "lines": [{"frequency_cm-1": 42, "symmetry": "Eu (⊥ c)", "relative_intensity": 0, "raman_active": false, "kinetic_energy": "Sr 84%, P 15%"}, {"frequency_cm-1": 60, "symmetry": "Au (∥ c)", "relative_intensity": 0, "raman_active": false, "kinetic_energy": "Sr 87%"}, {"frequency_cm-1": 69, "symmetry": "Eg", "relative_intensity": null, "raman_active": true, "kinetic_energy": "Sr 99%"}, {"frequency_cm-1": 76, "symmetry": "Ag", "relative_intensity": null, "raman_active": true, "kinetic_energy": "Sr 87%"}, {"frequency_cm-1": 88, "symmetry": "Eu (⊥ c)", "relative_intensity": 1, "raman_active": false, "kinetic_energy": "Sr 92%"}, {"frequency_cm-1": 90, "symmetry": "Eg", "relative_intensity": null, "raman_active": true, "kinetic_energy": "Sr 97%"}, {"frequency_cm-1": 92, "symmetry": "Ag", "relative_intensity": null, "raman_active": true, "kinetic_energy": "Sr 89%"}, {"frequency_cm-1": 98, "symmetry": "Au (∥ c)", "relative_intensity": 1, "raman_active": false, "kinetic_energy": "Sr 90%"}, {"frequency_cm-1": 103, "symmetry": "Eg", "relative_intensity": null, "raman_active": true, "kinetic_energy": "Sr 91%"}, {"frequency_cm-1": 106, "symmetry": "Ag", "relative_intensity": null, "raman_active": true, "kinetic_energy": "Sr 96%"}, {"frequency_cm-1": 107, "symmetry": "Eu (⊥ c)", "relative_intensity": 2, "raman_active": false, "kinetic_energy": "Sr 98%"}, {"frequency_cm-1": 109, "symmetry": "Au (∥ c)", "relative_intensity": 1, "raman_active": false, "kinetic_energy": "Sr 95%"}, {"frequency_cm-1": 117, "symmetry": "Ag", "relative_intensity": null, "raman_active": true, "kinetic_energy": "Sr 91%"}, {"frequency_cm-1": 117, "symmetry": "Eg", "relative_intensity": null, "raman_active": true, "kinetic_energy": "Sr 96%"}, {"frequency_cm-1": 124, "symmetry": "Au (∥ c)", "relative_intensity": 0, "raman_active": false, "kinetic_energy": "Sr 96%"}, {"frequency_cm-1": 134, "symmetry": "Eg", "relative_intensity": null, "raman_active": true, "kinetic_energy": "Sr 91%"}, {"frequency_cm-1": 138, "symmetry": "Eu (⊥ c)", "relative_intensity": 3, "raman_active": false, "kinetic_energy": "Sr 93%"}, {"frequency_cm-1": 145, "symmetry": "Au (∥ c)", "relative_intensity": 0, "raman_active": false, "kinetic_energy": "Sr 99%"}, {"frequency_cm-1": 149, "symmetry": "Eg", "relative_intensity": null, "raman_active": true, "kinetic_energy": "Sr 91%"}, {"frequency_cm-1": 151, "symmetry": "Eu (⊥ c)", "relative_intensity": 4, "raman_active": false, "kinetic_energy": "Sr 95%"}, {"frequency_cm-1": 154, "symmetry": "Ag", "relative_intensity": null, "raman_active": true, "kinetic_energy": "Sr 82%, P 18%"}, {"frequency_cm-1": 178, "symmetry": "Ag", "relative_intensity": null, "raman_active": true, "kinetic_energy": "Sr 96%"}, {"frequency_cm-1": 200, "symmetry": "Au (∥ c)", "relative_intensity": 52, "raman_active": false, "kinetic_energy": "P 78%, Sr 15%"}, {"frequency_cm-1": 207, "symmetry": "Eu (⊥ c)", "relative_intensity": 6, "raman_active": false, "kinetic_energy": "P 75%, Sr 22%"}, {"frequency_cm-1": 217, "symmetry": "Ag", "relative_intensity": null, "raman_active": true, "kinetic_energy": "P 71%, Sr 29%"}, {"frequency_cm-1": 218, "symmetry": "Au (∥ c)", "relative_intensity": 8, "raman_active": false, "kinetic_energy": "P 81%, Sr 17%"}, {"frequency_cm-1": 219, "symmetry": "Eg", "relative_intensity": null, "raman_active": true, "kinetic_energy": "P 87%"}, {"frequency_cm-1": 220, "symmetry": "Ag", "relative_intensity": null, "raman_active": true, "kinetic_energy": "P 83%, Sr 17%"}, {"frequency_cm-1": 220, "symmetry": "Eu (⊥ c)", "relative_intensity": 100, "raman_active": false, "kinetic_energy": "P 81%, Sr 17%"}, {"frequency_cm-1": 224, "symmetry": "Eu (⊥ c)", "relative_intensity": 81, "raman_active": false, "kinetic_energy": "P 74%"}, {"frequency_cm-1": 225, "symmetry": "Eg", "relative_intensity": null, "raman_active": true, "kinetic_energy": "P 86%"}, {"frequency_cm-1": 228, "symmetry": "Au (∥ c)", "relative_intensity": 8, "raman_active": false, "kinetic_energy": "P 82%"}, {"frequency_cm-1": 243, "symmetry": "Eg", "relative_intensity": null, "raman_active": true, "kinetic_energy": "P 91%"}, {"frequency_cm-1": 251, "symmetry": "Ag", "relative_intensity": null, "raman_active": true, "kinetic_energy": "P 88%"}, {"frequency_cm-1": 279, "symmetry": "Au (∥ c)", "relative_intensity": 22, "raman_active": false, "kinetic_energy": "N 91%", "motion": "stretches Sr–N"}, {"frequency_cm-1": 309, "symmetry": "Eu (⊥ c)", "relative_intensity": 42, "raman_active": false, "kinetic_energy": "N 83%, P 15%", "motion": "stretches Sr–N"}, {"frequency_cm-1": 331, "symmetry": "Au (∥ c)", "relative_intensity": 18, "raman_active": false, "kinetic_energy": "N 86%", "motion": "stretches Sr–N"}, {"frequency_cm-1": 338, "symmetry": "Eu (⊥ c)", "relative_intensity": 42, "raman_active": false, "kinetic_energy": "N 92%", "motion": "stretches Sr–N"}]}, "ground_state": {"method": "r²SCAN+rVV10", "program": "dft", "energy_above_hull_meV_per_atom": 55, "magnetic_order": "none"}, "notes_on_the_results": {"notes": ["The second strongest line, at 224 cm⁻¹, is 81% as strong as the strongest, so a small error could make them change places.", "The Born charges, as means over directions and each element's atoms, are 1.99 for Sr, −2.88 for P and −3.30 for N. A line's dipole needn't follow from the mean Born charges, since their principal values run from 1.56 to 2.45 for Sr and from −3.53 to −2.31 for N."]}, "run_times": {"this_property": ["r²SCAN+rVV10 finite-difference Γ-point phonons with their ground state (20 atoms, 54 k-points): 4.0 min on 16 vCPUs (AMD EPYC).", "r²SCAN DFPT permittivity and Born charges with their ground state (20 atoms, 54 k-points, further k-points of its own for the field's response): 47 s on 16 vCPUs (AMD EPYC).", "Together these used 77 vCPU-minutes."]}}